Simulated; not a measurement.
{"formula": "SrAg2SnSe2S2", "space_group": "C2", "property": "phonon spectrum", "method": {"name": "harmonic phonons by finite displacements in r²SCAN+rVV10", "program": "The DFT code for the forces and phonopy 4.13 for the dynamical matrices, with our own scripts for the force constants, their interpolation and the sums", "known_error": "In our tests of r²SCAN on insulators without moments, the highest optical frequency at Γ, without any longitudinal shift, was typically 1.3% from the measured one (91 crystals) and the entropy at 298 K 1.2% (62), with nine in ten within about 6 and 4%, but one soft polar mode was 30% too low. Those tests had phonopy's usual interpolation, and not this one, which hasn't been tested against measurement. It's least sure for the softest sound waves, which it can make too stiff or too soft, and so for the displacements, above all in layers, chains or molecules."}, "notes": ["The force constants are from frozen waves at 6 distinct wavevectors, on a superlattice that is at least 12 Å across.", "The LO–TO splitting is from Born charges and ε∞ found by perturbation theory with r²SCAN.", "The optical frequencies at Γ are without the shift of the longitudinal modes.", "The sums over the modes are given whether or not the crystal survives to each temperature, and leave out anharmonicity and thermal expansion.", "An instability between the calculated wavevectors could be missed, as could a weak one to a uniform strain.", "The Debye temperature is that of a Debye spectrum with the same mean frequency, and can lie far from the usual one, which rests on the sound waves.", "Wavevectors q are in the reciprocal axes of the conventional cell.", "The values leave out spin–orbit coupling.", "The remaining notes are on the crystal's structure and ground state.", "r²SCAN+rVV10 puts Cu's and Ag's filled d levels too high, so such a compound's gap is typically 0.6 to 1.1 eV too narrow, and can close."], "values": {"has_imaginary_modes": false, "highest_frequency_cm-1": 363, "optical_frequencies_at_gamma_cm-1": [43, 47, 47, 57, 67, 70, 82, 98, 106, 111, 121, 126, 144, 156, 169, 217, 238, 246, 258, 340, 348], "highest_longitudinal_frequency_at_gamma_cm-1": 363, "frequencies_at_zone_boundary_cm-1": {"q = (1, 0, 1/2)": [27, 40, 46, 49, 57, 64, 64, 72, 74, 82, 94, 101, 108, 117, 138, 141, 159, 164, 219, 229, 248, 271, 344, 353], "q = (0, 0, 1/2)": [28, 43, 44, 46, 49, 58, 66, 70, 75, 81, 94, 99, 114, 122, 134, 146, 160, 176, 222, 246, 246, 261, 339, 348], "q = (1/2, 1/2, 1/2)": [32, 37, 42, 42, 51, 61, 66, 70, 78, 85, 89, 103, 109, 118, 134, 144, 161, 167, 224, 241, 246, 259, 341, 350], "q = (1, 0, 0)": [33, 36, 38, 56, 64, 66, 68, 69, 72, 79, 88, 108, 114, 120, 122, 147, 149, 180, 226, 236, 251, 267, 343, 352], "q = (1/2, 1/2, 0)": [34, 41, 46, 47, 52, 61, 68, 70, 74, 81, 89, 96, 107, 121, 133, 147, 161, 169, 224, 242, 248, 258, 342, 351]}, "dispersion_cm-1": {"(ζ, 0, 0)": {"ζ = 0": [0, 0, 0, 44, 47, 47, 57, 68, 70, 83, 98, 109, 111, 122, 126, 156, 168, 179, 217, 240, 246, 263, 340, 356], "ζ = 1/4*": [18, 20, 29, 46, 47, 51, 57, 69, 73, 82, 96, 103, 111, 122, 127, 151, 169, 177, 219, 241, 245, 264, 340, 355], "ζ = 1/2*": [30, 33, 35, 48, 53, 58, 67, 72, 77, 82, 90, 101, 107, 122, 127, 143, 167, 176, 222, 241, 245, 265, 341, 353], "ζ = 3/4*": [34, 35, 37, 52, 61, 65, 66, 70, 76, 82, 89, 108, 108, 121, 124, 141, 158, 179, 225, 238, 249, 267, 342, 352], "ζ = 1": [33, 36, 38, 56, 64, 66, 68, 69, 72, 79, 88, 108, 114, 120, 122, 147, 149, 180, 226, 236, 251, 267, 343, 352]}, "(0, ζ, 0)": {"ζ = 0": [0, 0, 0, 43, 47, 48, 62, 67, 70, 83, 102, 106, 116, 121, 133, 144, 156, 169, 223, 238, 255, 258, 348, 352], "ζ = 1/4*": [20, 21, 39, 45, 50, 56, 63, 67, 71, 76, 93, 106, 110, 121, 132, 143, 162, 168, 224, 239, 255, 256, 348, 350], "ζ = 1/2*": [32, 35, 40, 52, 58, 60, 62, 69, 71, 77, 88, 105, 108, 120, 137, 139, 164, 169, 225, 240, 248, 260, 346, 349], "ζ = 3/4*": [33, 38, 42, 49, 56, 62, 64, 70, 74, 83, 84, 111, 116, 116, 131, 145, 152, 176, 226, 237, 249, 265, 344, 351], "ζ = 1": [33, 36, 38, 56, 64, 66, 68, 69, 72, 79, 88, 108, 114, 120, 122, 147, 149, 180, 226, 236, 251, 267, 343, 352]}, "(0, 0, ζ)": {"ζ = 0": [0, 0, 0, 44, 47, 48, 57, 70, 75, 89, 98, 108, 111, 122, 126, 156, 162, 176, 217, 246, 252, 259, 340, 348], "ζ = 1/8*": [12, 14, 24, 42, 47, 51, 57, 70, 76, 86, 96, 107, 113, 122, 127, 154, 162, 176, 219, 244, 253, 259, 340, 348], "ζ = 1/4*": [23, 27, 37, 43, 48, 55, 61, 70, 76, 81, 93, 104, 115, 122, 129, 151, 161, 175, 221, 241, 253, 260, 339, 348], "ζ = 3/8*": [28, 37, 41, 47, 49, 57, 69, 71, 75, 76, 94, 101, 115, 122, 132, 148, 160, 176, 222, 242, 250, 261, 339, 348], "ζ = 1/2": [28, 43, 44, 46, 49, 58, 66, 70, 75, 81, 94, 99, 114, 122, 134, 146, 160, 176, 222, 246, 246, 261, 339, 348]}}, "density_of_states": {"bin_width_cm-1": 20, "percent_of_modes": [0, 8, 14, 15, 8, 10, 6, 6, 6, 0, 0, 6, 8, 2, 0, 0, 0, 8, 0]}, "mean_frequency_cm-1": 136, "mean_frequency_by_element_cm-1": {"Ag": 77, "Sr": 82, "Sn": 146, "Se": 134, "S": 218}, "debye_temperature_of_the_mean_frequency_K": 260, "widest_gap_cm-1": 68, "branch_groups": [{"branches": 18, "range_cm-1": [0, 181], "kinetic_energy_percent": {"Ag": 31, "Se": 26, "Sr": 17, "S": 15, "Sn": 11}}, {"branches": 4, "range_cm-1": [217, 271], "kinetic_energy_percent": {"S": 41, "Se": 33, "Sn": 17}}, {"branches": 2, "range_cm-1": [339, 363], "kinetic_energy_percent": {"S": 83, "Sn": 17}}], "zero_point_energy_meV_per_atom": 25.2, "vibrational_free_energy_meV_per_atom": {"50 K": 24, "100 K": 17, "200 K": -11, "298 K": -49, "600 K": -210, "1000 K": -483}, "vibrational_entropy_J_per_K_mol_atoms": {"50 K": 8.3, "100 K": 18.6, "200 K": 32.8, "298 K": 42.1, "600 K": 59.1, "1000 K": 71.7}, "isochoric_heat_capacity_J_per_K_mol_atoms": {"50 K": 11.6, "100 K": 18.1, "200 K": 22.5, "298 K": 23.7, "600 K": 24.6, "1000 K": 24.8}, "isochoric_specific_heat_at_298_K_J_per_g_K": 0.295, "mean_on_site_force_constant_N_per_m": {"Ag": 57, "Sr": 40, "Sn": 219, "Se": 104, "S": 108}, "rms_displacement_along_one_axis_at_298_K_Å": {"Ag": 0.166, "Sr": 0.141, "Sn": 0.109, "Se": 0.122, "S": 0.127}, "rms_displacement_along_one_axis_at_0_K_Å": {"Ag": 0.053, "Sr": 0.052, "Sn": 0.04, "Se": 0.047, "S": 0.058}, "rms_displacement_by_axis_at_298_K_Å": {"Ag": {"a": 0.175, "b": 0.135, "c": 0.165}, "Sr": {"a": 0.123, "b": 0.155, "c": 0.148}, "Sn": {"a": 0.109, "b": 0.103, "c": 0.115}, "Se": {"a": 0.134, "b": 0.117, "c": 0.12}, "S": {"a": 0.112, "b": 0.117, "c": 0.125}}}, "structure": {"cell": {"a": 10.641, "b": 7.027, "c": 7.218, "beta": 132.26}, "sites": [["Ag", "4c", 0.1878, 0, 0.6705], ["Sr", "2a", 0, -0.0101, 0], ["Sn", "2b", 0, 0.5036, 0.5], ["Se", "4c", 0.1782, 0.2902, 0.8809], ["S", "4c", 0.1791, 0.6978, 0.485]], "relaxed_in": "r²SCAN+rVV10", "starting_structure": "a calculated one from the Open Quantum Materials Database"}, "ground_state": {"method": "r²SCAN+rVV10", "program": "dft", "energy_above_hull_meV_per_atom": 25, "magnetic_order": "none"}, "notes_on_the_results": {"notes": ["For the interpolation, each force constant, apart from the dipoles' part, which is summed by Ewald's method, is shared among its pair's periodic images, with weights that fall as the seventh power of their distance, and the shares are then adjusted to meet Born and Huang's conditions of rotational invariance and zero stress. That leaves the modes at the superlattice's own wavevectors as they were calculated.", "The zone's boundary is listed only where a wave doubles the cell. The softest mode there has 66% of its kinetic energy on Ag, 13% on Se and 13% on Sn. Ag moves furthest.", "The dispersion's lines are in the reciprocal axes of the conventional cell, and run from Γ up to the wave that doubles the primitive cell. A point with * is interpolated, which is least sure for the lowest branches, and can make a real mode imaginary, or an imaginary one real. At ζ = 0 the longitudinal modes have their shift for that direction."]}, "run_times": {"this_property": ["r²SCAN+rVV10 single point, 114 runs: from 12 s (8 atoms, 256 k-points) to 65 s (16 atoms, 128 k-points) on 16 vCPUs, summing to 54 min.", "r²SCAN DFPT permittivity and Born charges with their ground state (8 atoms, 108 k-points, further k-points of its own for the field's response): 50 s on 16 vCPUs (AMD EPYC).", "phonopy, phonon spectrum and thermal properties from given force constants (8 atoms): 3 s on 4 vCPUs (AMD EPYC).", "phonopy, phonon spectrum and thermal properties from given force constants (8 atoms): 10 s on 1 vCPU (Intel Xeon).", "phonopy, phonon density of states from given force constants (8 atoms): 3 s on 1 vCPU (Intel Xeon).", "phonopy, phonon dispersion from given force constants (8 atoms): 1 s on 1 vCPU (Intel Xeon).", "Together these used 15 vCPU-hours."]}}